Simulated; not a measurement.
{"formula": "Zn2PbAs2", "space_group": "P-3m1", "property": "relaxed structure and formation energy", "method": {"name": "r²SCAN", "program": "dft", "known_error": "On compounds other than oxides and halides in our tests, it missed measured formation enthalpies by 0.06 eV per atom and volumes by 1.6% on average. Its competing phases and elements may have used any of our builds. Put on one zero, their energies agreed within 0.13 meV per atom in nine of ten, but about one magnetic run in fifty ended in another state."}, "notes": ["A learned potential took the relaxation's first steps, and DFT finished it. No distortion of lower symmetry was looked for, except any that an order of spins or orbitals brings, so the crystal may be unstable against one.", "The values with spin–orbit coupling rest on a further run, with no atom moved. All the others leave it out. In our tests on four compounds of Pb, formation energies lay 0.12 eV per atom below measured enthalpies on average without the coupling, and 0.03 below with it.", "The hull is built from a list of measured and predicted phases of these elements, in the same method. Most of those were relaxed by a learned potential and then loosely by DFT, which in a few left the potential's cell as it was.", "Without spin–orbit coupling, which lowers free atoms of Tl, Pb, Bi and Po, the cohesive energy is too high.", "The states at the Fermi level are averaged over about 0.1 eV.", "The formation energy is relative to hcp Zn, fcc Pb and black As (not its usual form).", "Our list of phases has no other structure of this formula, so none was compared."], "values": {"formation_energy_eV_per_atom": -0.2, "energy_above_hull_meV_per_atom": 0, "cohesive_energy_eV_per_atom": 2.5, "band_gap_eV": 0.0, "states_at_fermi_level_per_eV_per_atom": 0.05, "unenhanced_sommerfeld_coefficient_mJ_per_K2_per_mol_of_atoms": 0.12, "density_g_per_cm3": 7.32, "volume_Å3_per_atom": 22.14, "magnetic_order": "none", "formation_energy_with_spin_orbit_eV_per_atom": -0.166, "band_gap_with_spin_orbit_eV": 0.0, "states_at_fermi_level_with_spin_orbit_per_eV_per_atom": 0.09, "dimensions_of_bonding": 3, "is_polar": false, "nearest_neighbours_Å": {"Zn–As": 2.54, "Pb–As": 3.11}, "neighbours": {"Zn": "4 As (3 at 2.54 and 1 at 2.61 Å) and 3 Zn at 3.06 Å [ZnAs₄ tetrahedron]", "Pb": "6 As at 3.11 Å [PbAs₆ octahedron, angles 85 to 95°]", "As": "4 Zn (3 at 2.54 and 1 at 2.61 Å) and 3 Pb at 3.11 Å"}, "shortest_distances_of_other_pairs_Å": {"Zn–Pb": 3.62}, "lowest_mixture_of_other_formulas": [{"formula": "Zn3As2", "space_group": "I4_1/acd", "share_of_atoms": 0.667, "formation_energy_eV_per_atom": -0.221, "structure_is_from": "the Materials Project"}, {"formula": "Pb3As2", "space_group": "R-3m", "share_of_atoms": 0.333, "formation_energy_eV_per_atom": -0.115, "structure_is_from": "Alexandria"}], "energy_above_that_mixture_meV_per_atom": -15}, "structure": {"cell": {"a": 4.202, "c": 7.241}, "sites": [["Zn", "2d", "1/3", "2/3", 0.3709], ["Pb", "1a", 0, 0, 0], ["As", "2d", "1/3", "2/3", 0.7314]], "relaxed_in": "r²SCAN", "before_relaxation": {"source": "a guess, made by putting other elements into another crystal's structure, and relaxing or resizing it with learned potentials", "space_group": "P-3m1", "cell": {"a": 4.172, "c": 7.357}, "sites": [["Zn", "2d", "1/3", "2/3", 0.373], ["Pb", "1a", 0, 0, 0], ["As", "2d", "1/3", "2/3", 0.7285]]}}, "notes_on_the_results": {"notes": ["Through its 4 As, Zn shares edges with 3 Zn and 3 Pb, and corners with 6 Zn (Zn–As–Zn 112°) and 6 Pb. Through its 6 As, Pb shares edges with 6 Zn and 6 Pb, and corners with 12 Zn.", "The relaxed crystal is itself among the listed phases, one built by analogy with a form of CaZn₂As₂.", "No lower state came from starting with parallel spins.", "It has no gap, as the valence and conduction bands overlap, by at least 0.47 eV.", "With spin–orbit coupling it has no gap, as the valence and conduction bands overlap by at least 0.46 eV. Without it there is none, as they overlap by at least 0.47 eV. The two overlaps come from different k-points, so a change in them needn't all be the coupling's."]}, "run_times": {"relaxation_and_ground_state": ["The learned potential PET-MAD, first guess at the structure, which DFT may not use (5 atoms): 10 s on 4 vCPUs (AMD EPYC).", "r²SCAN single point, 4 runs (5 atoms): from 5 s (375 k-points, light settings) to 13 s (375 k-points, spin-polarised, light settings) on 4 vCPUs (Intel Xeon), summing to 36 s.", "r²SCAN relaxation, 2 runs (5 atoms): 9 s (196 k-points, 6 steps) and 15 s (375 k-points, 5 steps) on 4 vCPUs (Intel Xeon).", "r²SCAN relaxation (5 atoms, 972 k-points, 4 steps): 10 s on 16 vCPUs (Intel Xeon).", "r²SCAN single point with band energies, 2 runs (5 atoms, 450 k-points): 8 s (bands at 11 k-points) and 22 s (bands at 238 k-points) on 4 vCPUs (Intel Xeon).", "r²SCAN single point with band energies (5 atoms, 450 k-points, bands at 776 k-points): 11 s on 16 vCPUs (Intel Xeon).", "r²SCAN single point with density of states (5 atoms, 196 k-points, 1,568-point k-mesh for the density of states): 11 s on 4 vCPUs (Intel Xeon).", "r²SCAN+SOC single point with density of states (5 atoms, 196 k-points, 1,568-point k-mesh for the density of states): 14 s on 16 vCPUs (Intel Xeon).", "r²SCAN+SOC single point with band energies (5 atoms, 196 k-points, bands at 10 k-points): 15 s on 4 vCPUs (Intel Xeon).", "Together these used 18 vCPU-minutes."]}}